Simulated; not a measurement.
{"formula": "SrY2MnN4", "space_group": "Cmcm", "property": "magnetocrystalline anisotropy and orbital moments", "method": {"name": "r²SCAN with spin–orbit coupling, in the projected form, by second variation, summed by tetrahedra", "program": "dft", "known_error": "On 20 ferromagnetic metals in our tests, given their measured structures and orders, it had the measured easy direction for 16 and the anisotropy constant within a factor of two for 10, but another order can reverse its sign. r²SCAN has no unique form for spins that can tilt. On 60 random magnets with small cells, in the DFT code but with smearing, older PAW data and coarser k-meshes, the spin–orbit part in its multicollinear form, which we trust less, differed from the projected form's by a median of 21%, and had the other sign for 6. In the projected form, second variation came within 10% of self-consistent runs for 56 of the 58 of those that had both."}, "notes": ["The anisotropy is for 0 K, and includes the dipolar energy. We haven't tested the orbital moments against measurements.", "An element's sites are numbered as they come in the structure.", "The remaining notes are on the crystal's structure and ground state.", "r²SCAN can give a metal moments that are too large, or that the real one lacks, and can choose the wrong order."], "caution": "The crystal's structure or ground state is in some doubt; see the notes after the results.", "structure": {"cell": {"a": 3.446, "b": 11.774, "c": 11.652}, "sites": [["Sr", "4c", 0, 0.098, 0.25], ["Y", "8f", 0, 0.3698, 0.0424], ["Mn", "4c", 0, 0.8252, 0.25], ["N", "4a", 0, 0, 0], ["N", "4c", 0, 0.3997, 0.25], ["N", "8f", 0, 0.2594, 0.6226]], "relaxed_in": "r²SCAN", "starting_structure": "a calculated one from the Alexandria database"}, "values": {"anisotropy_constant_MJ_per_m3": 0.15, "anisotropy_energy_meV_per_magnetic_atom": 0.11, "easy_axis": "b", "hard_axis": "c", "direction_is_clear_of_the_k_point_error": true, "orbital_moments_μB": {"spins along b": {"Mn": -0.016, "N2": -0.002, "N3": 0.002}, "spins along a": {"Mn": -0.012, "N2": 0.002, "N3": 0.003}}}, "ground_state": {"method": "r²SCAN", "program": "dft", "energy_above_hull_meV_per_atom": 65, "magnetic_order": "antiferromagnetic"}, "notes_on_the_results": {"notes": ["In the calculated order, spins are parallel out to 6.13 Å, and opposed in all of the Mn–Mn pairs at 6.33 Å and in none at 6.89 Å. The real crystal's pattern can be another.", "Spin–orbit coupling is added to the collinear state by second variation. In r²SCAN the spin moments within atomic spheres are Mn ±2.14, N2 ±0.06 μB.", "The easiest direction is b. Spins along a cost 0.110 meV per magnetic atom more, and along c, the hardest, 0.347. The barrier between the first two is K = 0.148 MJ/m³, to within about 0.001 from the k-points and how they are summed.", "In meV per magnetic atom, the energy along a less that along b is made of +0.130 from spin–orbit coupling in second variation with smearing, −0.002 from removing the smearing and −0.018 from the dipolar fields between the atoms (without a sample's shape). Half the change in each element's spin–orbit energy is Sr −0.002, Y −0.030, Mn +0.162, N +0.000. That splits what two elements cause together equally between them, and would add up to the first part if second order were exact.", "Orbital moments are means over a site's atoms, projected on orthogonalised (Löwdin) atomic orbitals, in second variation, and positive where parallel to the atom's spin.", "The dipolar part is summed over the spin density of the run without spin–orbit coupling. It leaves out each atom's field on itself, taking an atom to be all the points that lie nearest to it. With touching spheres as the atoms, it would be −0.011 meV per magnetic atom, in place of −0.018.", "In its projected form, r²SCAN sees the spin density only along the direction that is being tested, so a tilt of the spins away from that direction has no exchange field.", "The finest k-mesh has 1,536 points. The directions' energies are summed on it by tetrahedra, which have no smearing but converge more slowly with the k-mesh. The density, the spin and orbital moments and the elements' shares have a Gaussian smearing of 0.1 eV. The PAW data and the cutoff, of 561 eV, are the defaults of the DFT code.", "The remaining notes are on the crystal's structure and ground state.", "Without a U, r²SCAN may turn an insulating nitride with moments into a metal: in our tests HSE06 opened a gap of over 0.3 eV in 12 of 40 such metals."]}, "run_times": {"this_property": ["r²SCAN single point (16 atoms, 192 k-points, spin-polarised): 53 s on 8 vCPUs (Intel Xeon).", "NumPy and SciPy, dipolar sum over the spin density: 7 s on 8 vCPUs (Intel Xeon).", "r²SCAN single point with force-theorem magnetic anisotropy, continued from the converged state, 2 runs (16 atoms, 192 k-points, spin-polarised): 2.4 min and 10 min (1,536-point k-mesh for the non-self-consistent bands) on 8 vCPUs (Intel Xeon).", "Together these used 1.8 vCPU-hours."]}}